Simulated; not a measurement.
{"material": "amorphous B₀.₉Nb₀.₁O₁.₆ on 4H-SiC", "family": "amorphous insulators on GaN and silicon carbide", "design": {"channel": "4H-SiC", "host": "B", "guest": "Nb", "share": 0.1, "nitrogen": 0}, "what": "one periodic stack of amorphous B₀.₉Nb₀.₁O₁.₆ and 4H-SiC(0001), with two interfaces", "formula": "Nb5B41C120H24O86Si120", "method": "Quenched from the melt with the learned potential PET-MAD, and partly relaxed in r²SCAN with the channel's inner planes held. The barriers use this stack's line-up, HSE06 edges for the channel, and dielectric-dependent PBE0 edges for the vibrating glass. The channel is two mirrored halves, whose backs are capped with hydrogen and face each other across a gap.", "check_against_measurements": {"summary": "Barriers for holes were compared with 18 photoemission values from three groups, mostly of simple oxides on GaN. A change of insulator within one group's values was 0.63 eV off, against 1.03 eV for predicting no change, but among the metal oxides alone it was hardly better than predicting no change. Barriers for electrons failed the same check (1.6 eV off, no better than no change), and oxynitrides, the interface's own dipole and the other properties are unchecked.", "properties": {"barrier for holes": {"bar": "missed, with an error in a change of 0.63 eV, where 0.5 was allowed and predicting no change gives 1.03", "least_change_taken_as_resolved": "0.65 eV"}}, "failed": {"barrier for electrons": "an error in a change of 1.63 eV, against a bar of 0.50 and 1.60 for predicting no change"}}, "known_limit": "Against 12 measured cases on GaN and SiC, ten of this method's conduction edges were within about 0.8 eV, as often high as low. MgO's was about 3 eV too low, and that of an oxide of Al and Ti 1.5 eV too high. So a change in the barrier for electrons between insulators was no better than predicting none.", "caveats": ["By our own rule, a cell is partly crystallised if its cations' strongest Bragg peak is over half a perfect crystal's. Glassy ones have 0.15 to 0.4 of it, and some lie between.", "The hybrid's gaps of these glasses can miss those of real films by about 2 eV either way. Silica's is 9.9 eV against a measured 8.9 (Afanas'ev and Stesmans, 2000), and MgO's barriers on GaN are 2.3 eV for holes and 0.1 for electrons, against a measured 1.2 and 2.8 (Supardan and colleagues, 2019)."], "quench_ps": 13.8, "partly_crystallised": false, "strongest_bragg_peak_of_the_cations": 0.219, "barriers_ev": {"electrons": 1.474, "holes": 3.353}, "r2scan_gap_at_one_k_point_ev": 2.485, "largest_force_left_ev_angstrom": 0.983, "structure_from_learned_potential": {"lattice_angstrom": [[9.228, 5.328, 0.0], [-9.228, 5.328, 0.0], [0.0, 0.0, 47.729]], "sites_fractional": [["Si", 0.0021, 0.5032, 0.5735], ["Si", 0.1714, 0.8393, 0.5751], ["Si", 0.9982, 0.0044, 0.5759], ["Si", 0.1721, 0.3366, 0.5747], ["Si", 0.3335, 0.6671, 0.5739], ["Si", 0.3365, 0.1689, 0.5736], ["Si", 0.5016, 0.5004, 0.573], ["Si", 0.6673, 0.8308, 0.5734], ["Si", 0.4982, 0.0014, 0.5754], ["Si", 0.6639, 0.3351, 0.5723], ["Si", 0.831, 0.6685, 0.5736], ["Si", 0.8366, 0.1825, 0.5766], ["C", 0.1676, 0.67, 0.5614], ["C", 0.3353, 0.0022, 0.5604], ["C", 0.1664, 0.1673, 0.5618], ["C", 0.3351, 0.5016, 0.5608], ["C", 0.5012, 0.8352, 0.5619], ["C", 0.4996, 0.335, 0.5593], ["C", 0.6666, 0.6666, 0.5593], ["C", 0.8327, 0.0074, 0.5631], ["C", 0.6665, 0.1681, 0.5618], ["C", 0.8342, 0.5026, 0.561], ["C", 0.0008, 0.8374, 0.5625], ["C", 0.0048, 0.3373, 0.5612], ["Si", 0.1667, 0.6673, 0.5216], ["Si", 0.3338, 0.0003, 0.5214], ["Si", 0.1662, 0.1664, 0.5219], ["Si", 0.3334, 0.5, 0.5213], ["Si", 0.5001, 0.8338, 0.5218], ["Si", 0.4998, 0.3334, 0.5207], ["Si", 0.6664, 0.6663, 0.5207], ["Si", 0.8334, 0.0022, 0.5224], ["Si", 0.6665, 0.1662, 0.5218], ["Si", 0.8334, 0.5007, 0.5213], ["Si", 0.0004, 0.8346, 0.5221], ["Si", 0.0008, 0.3335, 0.5217], ["C", 0.1667, 0.5, 0.5083], ["C", 0.3333, 0.8333, 0.5083], ["C", 0.1667, 1.0, 0.5083], ["C", 0.3333, 0.3333, 0.5083], ["C", 0.5, 0.6667, 0.5083], ["C", 0.5, 0.1667, 0.5083], ["C", 0.6667, 0.5, 0.5083], ["C", 0.8333, 0.8333, 0.5083], ["C", 0.6667, 1.0, 0.5083], ["C", 0.8333, 0.3333, 0.5083], ["C", 0.0, 0.6667, 0.5083], ["C", 0.0, 0.1667, 0.5083], ["Si", 0.1667, 0.5, 0.4687], ["Si", 0.3333, 0.8333, 0.4687], ["Si", 0.1667, 1.0, 0.4687], ["Si", 0.3333, 0.3333, 0.4687], ["Si", 0.5, 0.6667, 0.4687], ["Si", 0.5, 0.1667, 0.4687], ["Si", 0.6667, 0.5, 0.4687], ["Si", 0.8333, 0.8333, 0.4687], ["Si", 0.6667, 1.0, 0.4687], ["Si", 0.8333, 0.3333, 0.4687], ["Si", 0.0, 0.6667, 0.4687], ["Si", 0.0, 0.1667, 0.4687], ["C", 0.1667, 0.6667, 0.4554], ["C", 0.3333, 0.0, 0.4554], ["C", 0.1667, 0.1667, 0.4554], ["C", 0.3333, 0.5, 0.4554], ["C", 0.5, 0.8333, 0.4554], ["C", 0.5, 0.3333, 0.4554], ["C", 0.6667, 0.6667, 0.4554], ["C", 0.8333, 0.0, 0.4554], ["C", 0.6667, 0.1667, 0.4554], ["C", 0.8333, 0.5, 0.4554], ["C", 0.0, 0.8333, 0.4554], ["C", 0.0, 0.3333, 0.4554], ["Si", 0.1667, 0.6667, 0.4159], ["Si", 0.3333, 0.0, 0.4159], ["Si", 0.1667, 0.1667, 0.4159], ["Si", 0.3333, 0.5, 0.4159], ["Si", 0.5, 0.8333, 0.4159], ["Si", 0.5, 0.3333, 0.4159], ["Si", 0.6667, 0.6667, 0.4159], ["Si", 0.8333, 0.0, 0.4159], ["Si", 0.6667, 0.1667, 0.4159], ["Si", 0.8333, 0.5, 0.4159], ["Si", 0.0, 0.8333, 0.4159], ["Si", 0.0, 0.3333, 0.4159], ["C", 1.0, 0.5, 0.4028], ["C", 0.1667, 0.8333, 0.4028], ["C", 0.0, 0.0, 0.4028], ["C", 0.1667, 0.3333, 0.4028], ["C", 0.3333, 0.6667, 0.4028], ["C", 0.3333, 0.1667, 0.4028], ["C", 0.5, 0.5, 0.4028], ["C", 0.6667, 0.8333, 0.4028], ["C", 0.5, 1.0, 0.4028], ["C", 0.6667, 0.3333, 0.4028], ["C", 0.8333, 0.6667, 0.4028], ["C", 0.8333, 0.1667, 0.4028], ["Si", 1.0, 0.5, 0.3632], ["Si", 0.1667, 0.8333, 0.3632], ["Si", 0.0, 0.0, 0.3632], ["Si", 0.1667, 0.3333, 0.3632], ["Si", 0.3333, 0.6667, 0.3632], ["Si", 0.3333, 0.1667, 0.3632], ["Si", 0.5, 0.5, 0.3632], ["Si", 0.6667, 0.8333, 0.3632], ["Si", 0.5, 1.0, 0.3632], ["Si", 0.6667, 0.3333, 0.3632], ["Si", 0.8333, 0.6667, 0.3632], ["Si", 0.8333, 0.1667, 0.3632], ["C", 0.1667, 0.6667, 0.3499], ["C", 0.3333, 0.0, 0.3499], ["C", 0.1667, 0.1667, 0.3499], ["C", 0.3333, 0.5, 0.3499], ["C", 0.5, 0.8333, 0.3499], ["C", 0.5, 0.3333, 0.3499], ["C", 0.6667, 0.6667, 0.3499], ["C", 0.8333, 0.0, 0.3499], ["C", 0.6667, 0.1667, 0.3499], ["C", 0.8333, 0.5, 0.3499], ["C", 0.0, 0.8333, 0.3499], ["C", 0.0, 0.3333, 0.3499], ["H", 0.1667, 0.6667, 0.3275], ["H", 0.3333, 0.0, 0.3275], ["H", 0.1667, 0.1667, 0.3275], ["H", 0.3333, 0.5, 0.3275], ["H", 0.5, 0.8333, 0.3275], ["H", 0.5, 0.3333, 0.3275], ["H", 0.6667, 0.6667, 0.3275], ["H", 0.8333, 0.0, 0.3275], ["H", 0.6667, 0.1667, 0.3275], ["H", 0.8333, 0.5, 0.3275], ["H", 0.0, 0.8333, 0.3275], ["H", 0.0, 0.3333, 0.3275], ["Si", 0.9974, 0.5022, 0.9982], ["Si", 0.1761, 0.8449, 0.9979], ["Si", 0.0037, 0.0065, 0.0011], ["Si", 0.1607, 0.3264, 0.0007], ["Si", 0.3357, 0.6628, 0.9989], ["Si", 0.3337, 0.1661, 0.0024], ["Si", 0.4951, 0.5012, 0.0006], ["Si", 0.6708, 0.8336, 0.0006], ["Si", 0.5115, 0.0053, 0.9995], ["Si", 0.6641, 0.3349, 0.0006], ["Si", 0.8309, 0.6742, 0.9985], ["Si", 0.8312, 0.1683, 0.0041], ["C", 0.1687, 0.6705, 0.01], ["C", 0.3414, 0.0019, 0.0134], ["C", 0.168, 0.1674, 0.015], ["C", 0.3276, 0.4961, 0.0136], ["C", 0.5018, 0.8332, 0.0119], ["C", 0.499, 0.3365, 0.0133], ["C", 0.6645, 0.6658, 0.0137], ["C", 0.8346, 0.0008, 0.0144], ["C", 0.6663, 0.1711, 0.015], ["C", 0.8327, 0.5054, 0.0115], ["C", 0.0036, 0.8369, 0.0115], ["C", 0.9999, 0.3374, 0.0133], ["Si", 0.167, 0.6676, 0.0516], ["Si", 0.3349, 0.9997, 0.0528], ["Si", 0.1668, 0.1669, 0.0537], ["Si", 0.3321, 0.4991, 0.0529], ["Si", 0.5, 0.8332, 0.0523], ["Si", 0.4999, 0.3342, 0.053], ["Si", 0.6663, 0.6663, 0.0529], ["Si", 0.8335, 0.9995, 0.0535], ["Si", 0.6658, 0.1673, 0.0537], ["Si", 0.8334, 0.5013, 0.0521], ["Si", 0.0009, 0.8338, 0.0521], ["Si", 0.0005, 0.335, 0.053], ["C", 0.1667, 0.5, 0.0658], ["C", 0.3333, 0.8333, 0.0658], ["C", 0.1667, 1.0, 0.0658], ["C", 0.3333, 0.3333, 0.0658], ["C", 0.5, 0.6667, 0.0658], ["C", 0.5, 0.1667, 0.0658], ["C", 0.6667, 0.5, 0.0658], ["C", 0.8333, 0.8333, 0.0658], ["C", 0.6667, 1.0, 0.0658], ["C", 0.8333, 0.3333, 0.0658], ["C", 0.0, 0.6667, 0.0658], ["C", 0.0, 0.1667, 0.0658], ["Si", 0.1667, 0.5, 0.1055], ["Si", 0.3333, 0.8333, 0.1055], ["Si", 0.1667, 1.0, 0.1055], ["Si", 0.3333, 0.3333, 0.1055], ["Si", 0.5, 0.6667, 0.1055], ["Si", 0.5, 0.1667, 0.1055], ["Si", 0.6667, 0.5, 0.1055], ["Si", 0.8333, 0.8333, 0.1055], ["Si", 0.6667, 1.0, 0.1055], ["Si", 0.8333, 0.3333, 0.1055], ["Si", 0.0, 0.6667, 0.1055], ["Si", 0.0, 0.1667, 0.1055], ["C", 0.1667, 0.6667, 0.1187], ["C", 0.3333, 0.0, 0.1187], ["C", 0.1667, 0.1667, 0.1187], ["C", 0.3333, 0.5, 0.1187], ["C", 0.5, 0.8333, 0.1187], ["C", 0.5, 0.3333, 0.1187], ["C", 0.6667, 0.6667, 0.1187], ["C", 0.8333, 0.0, 0.1187], ["C", 0.6667, 0.1667, 0.1187], ["C", 0.8333, 0.5, 0.1187], ["C", 0.0, 0.8333, 0.1187], ["C", 0.0, 0.3333, 0.1187], ["Si", 0.1667, 0.6667, 0.1583], ["Si", 0.3333, 0.0, 0.1583], ["Si", 0.1667, 0.1667, 0.1583], ["Si", 0.3333, 0.5, 0.1583], ["Si", 0.5, 0.8333, 0.1583], ["Si", 0.5, 0.3333, 0.1583], ["Si", 0.6667, 0.6667, 0.1583], ["Si", 0.8333, 0.0, 0.1583], ["Si", 0.6667, 0.1667, 0.1583], ["Si", 0.8333, 0.5, 0.1583], ["Si", 0.0, 0.8333, 0.1583], ["Si", 0.0, 0.3333, 0.1583], ["C", 1.0, 0.5, 0.1713], ["C", 0.1667, 0.8333, 0.1713], ["C", 0.0, 0.0, 0.1713], ["C", 0.1667, 0.3333, 0.1713], ["C", 0.3333, 0.6667, 0.1713], ["C", 0.3333, 0.1667, 0.1713], ["C", 0.5, 0.5, 0.1713], ["C", 0.6667, 0.8333, 0.1713], ["C", 0.5, 1.0, 0.1713], ["C", 0.6667, 0.3333, 0.1713], ["C", 0.8333, 0.6667, 0.1713], ["C", 0.8333, 0.1667, 0.1713], ["Si", 1.0, 0.5, 0.211], ["Si", 0.1667, 0.8333, 0.211], ["Si", 0.0, 0.0, 0.211], ["Si", 0.1667, 0.3333, 0.211], ["Si", 0.3333, 0.6667, 0.211], ["Si", 0.3333, 0.1667, 0.211], ["Si", 0.5, 0.5, 0.211], ["Si", 0.6667, 0.8333, 0.211], ["Si", 0.5, 1.0, 0.211], ["Si", 0.6667, 0.3333, 0.211], ["Si", 0.8333, 0.6667, 0.211], ["Si", 0.8333, 0.1667, 0.211], ["C", 0.1667, 0.6667, 0.2242], ["C", 0.3333, 0.0, 0.2242], ["C", 0.1667, 0.1667, 0.2242], ["C", 0.3333, 0.5, 0.2242], ["C", 0.5, 0.8333, 0.2242], ["C", 0.5, 0.3333, 0.2242], ["C", 0.6667, 0.6667, 0.2242], ["C", 0.8333, 0.0, 0.2242], ["C", 0.6667, 0.1667, 0.2242], ["C", 0.8333, 0.5, 0.2242], ["C", 0.0, 0.8333, 0.2242], ["C", 0.0, 0.3333, 0.2242], ["H", 0.1667, 0.6667, 0.2466], ["H", 0.3333, 0.0, 0.2466], ["H", 0.1667, 0.1667, 0.2466], ["H", 0.3333, 0.5, 0.2466], ["H", 0.5, 0.8333, 0.2466], ["H", 0.5, 0.3333, 0.2466], ["H", 0.6667, 0.6667, 0.2466], ["H", 0.8333, 0.0, 0.2466], ["H", 0.6667, 0.1667, 0.2466], ["H", 0.8333, 0.5, 0.2466], ["H", 0.0, 0.8333, 0.2466], ["H", 0.0, 0.3333, 0.2466], ["O", 0.568, 0.9993, 0.7446], ["B", 0.0493, 0.314, 0.7252], ["B", 0.8725, 0.6846, 0.6956], ["O", 0.3323, 0.6594, 0.6076], ["B", 0.7464, 0.7402, 0.6206], ["B", 0.6612, 0.3575, 0.9391], ["O", 0.1227, 0.6701, 0.7444], ["O", 0.2593, 0.1607, 0.7057], ["O", 0.563, 0.9961, 0.8756], ["B", 0.6909, 0.0937, 0.9535], ["B", 0.4964, 0.8571, 0.7367], ["O", 0.4618, 0.1877, 0.773], ["O", 0.4766, 0.5055, 0.9662], ["O", 0.6737, 0.8004, 0.6068], ["O", 0.6629, 0.8498, 0.8427], ["O", 0.4705, 0.1996, 0.8224], ["O", 0.4702, 0.9589, 0.6705], ["O", 0.5044, 0.4881, 0.6073], ["O", 0.3475, 0.6383, 0.9651], ["B", 0.8893, 0.2092, 0.9254], ["B", 0.0422, 0.1592, 0.9535], ["O", 0.7908, 0.2446, 0.7659], ["B", 0.1283, 0.9074, 0.7988], ["B", 0.9565, 0.0441, 0.6359], ["O", 0.2069, 0.8875, 0.9638], ["O", 0.2671, 0.7316, 0.6491], ["O", 0.8477, 0.2341, 0.6104], ["O", 0.8068, 0.9487, 0.883], ["B", 0.9027, 0.156, 0.8185], ["O", 0.7617, 0.8487, 0.7981], ["B", 0.3122, 0.3933, 0.9089], ["O", 0.3563, 0.9684, 0.846], ["O", 0.7784, 0.4049, 0.7227], ["O", 0.5205, 0.4103, 0.7962], ["B", 0.203, 0.2802, 0.8663], ["O", 0.7667, 0.6202, 0.7159], ["B", 0.7634, 0.7785, 0.9509], ["O", 0.7349, 0.1231, 0.9262], ["O", 0.5532, 0.0213, 0.9651], ["O", 0.1326, 0.292, 0.9666], ["B", 0.7218, 0.87, 0.6545], ["O", 0.9871, 0.0082, 0.6102], ["O", 0.2479, 0.504, 0.647], ["Nb", 0.3415, 0.1184, 0.7407], ["B", 0.2774, 0.6299, 0.6341], ["O", 0.6892, 0.832, 0.9664], ["O", 0.9138, 0.2821, 0.8092], ["B", 0.5173, 0.8758, 0.683], ["O", 0.2531, 0.9197, 0.7427], ["O", 0.8562, 0.9859, 0.7018], ["O", 0.5114, 0.7305, 0.8036], ["O", 0.9588, 0.0878, 0.8026], ["O", 0.8134, 0.1598, 0.9704], ["O", 0.9921, 0.8837, 0.7953], ["O", 0.3103, 0.268, 0.9162], ["B", 0.4975, 0.6931, 0.7755], ["B", 0.9419, 0.9359, 0.7127], ["O", 0.3557, 0.1802, 0.6072], ["O", 0.0786, 0.451, 0.7278], ["B", 0.5074, 0.8565, 0.8874], ["O", 0.8181, 0.6998, 0.9646], ["O", 0.5114, 0.192, 0.7188], ["O", 0.259, 0.3956, 0.8826], ["B", 0.4851, 0.2684, 0.7973], ["O", 0.813, 0.6735, 0.6079], ["B", 0.7325, 0.4979, 0.7305], ["O", 0.1943, 0.8542, 0.6086], ["O", 0.7799, 0.8037, 0.923], ["O", 0.9854, 0.4999, 0.9641], ["B", 0.2545, 0.3949, 0.6338], ["Nb", 0.5175, 0.3442, 0.6309], ["O", 0.1929, 0.9483, 0.6605], ["O", 0.0666, 0.118, 0.6545], ["O", 0.1852, 0.3387, 0.609], ["B", 0.0888, 0.1341, 0.7484], ["O", 0.5455, 0.3053, 0.9218], ["B", 0.9063, 0.3296, 0.783], ["O", 0.5741, 0.8049, 0.9041], ["B", 0.8801, 0.1235, 0.7], ["B", 0.9077, 0.9433, 0.7996], ["O", 0.6438, 0.3182, 0.967], ["B", 0.0666, 0.5266, 0.7499], ["B", 0.7211, 0.8547, 0.9033], ["O", 0.1512, 0.173, 0.8516], ["O", 0.157, 0.807, 0.7865], ["B", 0.7711, 0.9699, 0.8564], ["O", 0.8207, 0.0076, 0.6458], ["O", 0.8593, 0.396, 0.6488], ["O", 0.6712, 0.449, 0.6564], ["O", 0.7542, 0.7602, 0.6487], ["O", 0.9562, 0.8325, 0.6987], ["O", 0.655, 0.4653, 0.755], ["O", 0.2303, 0.0224, 0.8129], ["B", 0.1737, 0.7944, 0.7588], ["O", 0.8434, 0.1034, 0.8443], ["O", 0.7625, 0.1436, 0.7022], ["B", 0.9149, 0.4377, 0.9394], ["O", 0.0154, 0.2451, 0.6996], ["O", 0.974, 0.1461, 0.9286], ["O", 0.9018, 0.6088, 0.6759], ["O", 0.444, 0.7519, 0.7571], ["O", 0.4849, 0.9937, 0.6098], ["O", 0.9911, 0.4937, 0.6078], ["B", 0.3918, 0.5508, 0.952], ["B", 0.3558, 0.0633, 0.827], ["O", 0.7984, 0.4459, 0.9297], ["O", 0.3218, 0.1479, 0.9686], ["Nb", 0.3389, 0.9293, 0.6396], ["O", 0.2208, 0.1782, 0.76], ["O", 0.4758, 0.8183, 0.7093], ["O", 0.9584, 0.3562, 0.9246], ["O", 0.0072, 0.4678, 0.7752], ["O", 0.435, 0.175, 0.6555], ["O", 0.0109, 0.0314, 0.967], ["O", 0.0165, 0.9955, 0.7372], ["O", 0.3501, 0.5099, 0.9253], ["Nb", 0.244, 0.1387, 0.6675], ["B", 0.399, 0.2136, 0.9218], ["O", 0.6541, 0.3365, 0.6065], ["B", 0.2837, 0.0255, 0.9524], ["B", 0.8147, 0.4868, 0.6604], ["B", 0.5717, 0.4954, 0.7723], ["O", 0.536, 0.5969, 0.7655], ["O", 0.3308, 0.34, 0.6485], ["Nb", 0.6842, 0.1977, 0.7318], ["B", 0.4233, 0.9258, 0.8638], ["B", 0.6453, 0.8118, 0.815], ["O", 0.5992, 0.8319, 0.6685], ["B", 0.8939, 0.3708, 0.6225], ["O", 0.3671, 0.7894, 0.8769], ["O", 0.0413, 0.2324, 0.7482], ["O", 0.3338, 0.0629, 0.9258]]}, "structure_after_r2scan": {"lattice_angstrom": [[9.228, 5.328, 0.0], [-9.228, 5.328, 0.0], [0.0, 0.0, 47.729]], "sites_fractional": [["Si", 0.9995, 0.499, 0.5738], ["Si", 0.1691, 0.8365, 0.5747], ["Si", 0.9978, 0.0016, 0.5755], ["Si", 0.1715, 0.3339, 0.5748], ["Si", 0.3326, 0.6644, 0.574], ["Si", 0.3363, 0.1669, 0.5734], ["Si", 0.5012, 0.4986, 0.5729], ["Si", 0.6669, 0.8288, 0.5736], ["Si", 0.4962, 0.9984, 0.5752], ["Si", 0.6634, 0.3327, 0.5721], ["Si", 0.8305, 0.6668, 0.5733], ["Si", 0.8354, 0.1771, 0.5759], ["C", 0.1659, 0.6669, 0.5617], ["C", 0.3338, 0.9999, 0.5603], ["C", 0.1662, 0.1654, 0.5619], ["C", 0.3344, 0.4997, 0.5609], ["C", 0.5003, 0.8327, 0.5621], ["C", 0.4992, 0.3333, 0.5592], ["C", 0.6658, 0.6649, 0.5594], ["C", 0.832, 0.0043, 0.5628], ["C", 0.6652, 0.1652, 0.5616], ["C", 0.8335, 0.5007, 0.561], ["C", 0.9999, 0.8351, 0.5621], ["C", 0.0043, 0.3347, 0.5612], ["Si", 0.1663, 0.6666, 0.5218], ["Si", 0.3335, 1.0, 0.5214], ["Si", 0.1663, 0.1661, 0.5219], ["Si", 0.3333, 0.4996, 0.5214], ["Si", 0.5001, 0.8333, 0.5219], ["Si", 0.4997, 0.3333, 0.5207], ["Si", 0.6661, 0.6659, 0.5208], ["Si", 0.8331, 0.0015, 0.5222], ["Si", 0.6661, 0.1656, 0.5217], ["Si", 0.8333, 0.5004, 0.5214], ["Si", 0.0003, 0.8341, 0.522], ["Si", 0.001, 0.3332, 0.5217], ["C", 0.1667, 0.5, 0.5083], ["C", 0.3333, 0.8333, 0.5083], ["C", 0.1667, 1.0, 0.5083], ["C", 0.3333, 0.3333, 0.5083], ["C", 0.5, 0.6667, 0.5083], ["C", 0.5, 0.1667, 0.5083], ["C", 0.6667, 0.5, 0.5083], ["C", 0.8333, 0.8333, 0.5083], ["C", 0.6667, 1.0, 0.5083], ["C", 0.8333, 0.3333, 0.5083], ["C", 0.0, 0.6667, 0.5083], ["C", 0.0, 0.1667, 0.5083], ["Si", 0.1667, 0.5, 0.4687], ["Si", 0.3333, 0.8333, 0.4687], ["Si", 0.1667, 1.0, 0.4687], ["Si", 0.3333, 0.3333, 0.4687], ["Si", 0.5, 0.6667, 0.4687], ["Si", 0.5, 0.1667, 0.4687], ["Si", 0.6667, 0.5, 0.4687], ["Si", 0.8333, 0.8333, 0.4687], ["Si", 0.6667, 1.0, 0.4687], ["Si", 0.8333, 0.3333, 0.4687], ["Si", 0.0, 0.6667, 0.4687], ["Si", 0.0, 0.1667, 0.4687], ["C", 0.1667, 0.6667, 0.4554], ["C", 0.3333, 0.0, 0.4554], ["C", 0.1667, 0.1667, 0.4554], ["C", 0.3333, 0.5, 0.4554], ["C", 0.5, 0.8333, 0.4554], ["C", 0.5, 0.3333, 0.4554], ["C", 0.6667, 0.6667, 0.4554], ["C", 0.8333, 0.0, 0.4554], ["C", 0.6667, 0.1667, 0.4554], ["C", 0.8333, 0.5, 0.4554], ["C", 0.0, 0.8333, 0.4554], ["C", 0.0, 0.3333, 0.4554], ["Si", 0.1667, 0.6667, 0.4159], ["Si", 0.3333, 0.0, 0.4159], ["Si", 0.1667, 0.1667, 0.4159], ["Si", 0.3333, 0.5, 0.4159], ["Si", 0.5, 0.8333, 0.4159], ["Si", 0.5, 0.3333, 0.4159], ["Si", 0.6667, 0.6667, 0.4159], ["Si", 0.8333, 0.0, 0.4159], ["Si", 0.6667, 0.1667, 0.4159], ["Si", 0.8333, 0.5, 0.4159], ["Si", 0.0, 0.8333, 0.4159], ["Si", 0.0, 0.3333, 0.4159], ["C", 1.0, 0.5, 0.4028], ["C", 0.1667, 0.8333, 0.4028], ["C", 0.0, 0.0, 0.4028], ["C", 0.1667, 0.3333, 0.4028], ["C", 0.3333, 0.6667, 0.4028], ["C", 0.3333, 0.1667, 0.4028], ["C", 0.5, 0.5, 0.4028], ["C", 0.6667, 0.8333, 0.4028], ["C", 0.5, 1.0, 0.4028], ["C", 0.6667, 0.3333, 0.4028], ["C", 0.8333, 0.6667, 0.4028], ["C", 0.8333, 0.1667, 0.4028], ["Si", 1.0, 0.5, 0.3632], ["Si", 0.1667, 0.8333, 0.3632], ["Si", 0.0, 0.0, 0.3632], ["Si", 0.1667, 0.3333, 0.3632], ["Si", 0.3333, 0.6667, 0.3632], ["Si", 0.3333, 0.1667, 0.3632], ["Si", 0.5, 0.5, 0.3632], ["Si", 0.6667, 0.8333, 0.3632], ["Si", 0.5, 1.0, 0.3632], ["Si", 0.6667, 0.3333, 0.3632], ["Si", 0.8333, 0.6667, 0.3632], ["Si", 0.8333, 0.1667, 0.3632], ["C", 0.1667, 0.6667, 0.3499], ["C", 0.3333, 0.0, 0.3499], ["C", 0.1667, 0.1667, 0.3499], ["C", 0.3333, 0.5, 0.3499], ["C", 0.5, 0.8333, 0.3499], ["C", 0.5, 0.3333, 0.3499], ["C", 0.6667, 0.6667, 0.3499], ["C", 0.8333, 0.0, 0.3499], ["C", 0.6667, 0.1667, 0.3499], ["C", 0.8333, 0.5, 0.3499], ["C", 0.0, 0.8333, 0.3499], ["C", 0.0, 0.3333, 0.3499], ["H", 0.1667, 0.6667, 0.3275], ["H", 0.3333, 0.0, 0.3275], ["H", 0.1667, 0.1667, 0.3275], ["H", 0.3333, 0.5, 0.3275], ["H", 0.5, 0.8333, 0.3275], ["H", 0.5, 0.3333, 0.3275], ["H", 0.6667, 0.6667, 0.3275], ["H", 0.8333, 0.0, 0.3275], ["H", 0.6667, 0.1667, 0.3275], ["H", 0.8333, 0.5, 0.3275], ["H", 0.0, 0.8333, 0.3275], ["H", 0.0, 0.3333, 0.3275], ["Si", 0.9967, 0.5003, 0.9979], ["Si", 0.1751, 0.8431, 0.9978], ["Si", 0.0027, 0.0043, 0.0009], ["Si", 0.1598, 0.3244, 0.0003], ["Si", 0.3349, 0.6609, 0.9984], ["Si", 0.3328, 0.1648, 0.0021], ["Si", 0.4951, 0.4997, 0.0004], ["Si", 0.6714, 0.8314, 0.0003], ["Si", 0.5107, 0.0032, 0.9994], ["Si", 0.6636, 0.333, 0.0005], ["Si", 0.8308, 0.67, 0.9995], ["Si", 0.8305, 0.1666, 0.0037], ["C", 0.1682, 0.6689, 0.0096], ["C", 0.3409, 0.0007, 0.0132], ["C", 0.1675, 0.1659, 0.0148], ["C", 0.3271, 0.4944, 0.0133], ["C", 0.5016, 0.8312, 0.0115], ["C", 0.4986, 0.3349, 0.0131], ["C", 0.6641, 0.664, 0.0139], ["C", 0.8341, 0.9996, 0.0142], ["C", 0.6659, 0.1694, 0.0148], ["C", 0.8324, 0.5023, 0.0119], ["C", 0.003, 0.8352, 0.0116], ["C", 0.9993, 0.3358, 0.0131], ["Si", 0.167, 0.6673, 0.0514], ["Si", 0.3351, 0.9996, 0.0527], ["Si", 0.1667, 0.1667, 0.0535], ["Si", 0.3317, 0.4985, 0.0527], ["Si", 0.5, 0.8327, 0.0521], ["Si", 0.4997, 0.3339, 0.0528], ["Si", 0.6659, 0.6659, 0.0529], ["Si", 0.8334, 0.9993, 0.0533], ["Si", 0.6656, 0.167, 0.0535], ["Si", 0.8331, 0.5005, 0.0522], ["Si", 0.0009, 0.8337, 0.0521], ["Si", 0.0003, 0.3346, 0.0528], ["C", 0.1667, 0.5, 0.0658], ["C", 0.3333, 0.8333, 0.0658], ["C", 0.1667, 1.0, 0.0658], ["C", 0.3333, 0.3333, 0.0658], ["C", 0.5, 0.6667, 0.0658], ["C", 0.5, 0.1667, 0.0658], ["C", 0.6667, 0.5, 0.0658], ["C", 0.8333, 0.8333, 0.0658], ["C", 0.6667, 1.0, 0.0658], ["C", 0.8333, 0.3333, 0.0658], ["C", 0.0, 0.6667, 0.0658], ["C", 0.0, 0.1667, 0.0658], ["Si", 0.1667, 0.5, 0.1055], ["Si", 0.3333, 0.8333, 0.1055], ["Si", 0.1667, 1.0, 0.1055], ["Si", 0.3333, 0.3333, 0.1055], ["Si", 0.5, 0.6667, 0.1055], ["Si", 0.5, 0.1667, 0.1055], ["Si", 0.6667, 0.5, 0.1055], ["Si", 0.8333, 0.8333, 0.1055], ["Si", 0.6667, 1.0, 0.1055], ["Si", 0.8333, 0.3333, 0.1055], ["Si", 0.0, 0.6667, 0.1055], ["Si", 0.0, 0.1667, 0.1055], ["C", 0.1667, 0.6667, 0.1187], ["C", 0.3333, 0.0, 0.1187], ["C", 0.1667, 0.1667, 0.1187], ["C", 0.3333, 0.5, 0.1187], ["C", 0.5, 0.8333, 0.1187], ["C", 0.5, 0.3333, 0.1187], ["C", 0.6667, 0.6667, 0.1187], ["C", 0.8333, 0.0, 0.1187], ["C", 0.6667, 0.1667, 0.1187], ["C", 0.8333, 0.5, 0.1187], ["C", 0.0, 0.8333, 0.1187], ["C", 0.0, 0.3333, 0.1187], ["Si", 0.1667, 0.6667, 0.1583], ["Si", 0.3333, 0.0, 0.1583], ["Si", 0.1667, 0.1667, 0.1583], ["Si", 0.3333, 0.5, 0.1583], ["Si", 0.5, 0.8333, 0.1583], ["Si", 0.5, 0.3333, 0.1583], ["Si", 0.6667, 0.6667, 0.1583], ["Si", 0.8333, 0.0, 0.1583], ["Si", 0.6667, 0.1667, 0.1583], ["Si", 0.8333, 0.5, 0.1583], ["Si", 0.0, 0.8333, 0.1583], ["Si", 0.0, 0.3333, 0.1583], ["C", 1.0, 0.5, 0.1713], ["C", 0.1667, 0.8333, 0.1713], ["C", 0.0, 0.0, 0.1713], ["C", 0.1667, 0.3333, 0.1713], ["C", 0.3333, 0.6667, 0.1713], ["C", 0.3333, 0.1667, 0.1713], ["C", 0.5, 0.5, 0.1713], ["C", 0.6667, 0.8333, 0.1713], ["C", 0.5, 1.0, 0.1713], ["C", 0.6667, 0.3333, 0.1713], ["C", 0.8333, 0.6667, 0.1713], ["C", 0.8333, 0.1667, 0.1713], ["Si", 1.0, 0.5, 0.211], ["Si", 0.1667, 0.8333, 0.211], ["Si", 0.0, 0.0, 0.211], ["Si", 0.1667, 0.3333, 0.211], ["Si", 0.3333, 0.6667, 0.211], ["Si", 0.3333, 0.1667, 0.211], ["Si", 0.5, 0.5, 0.211], ["Si", 0.6667, 0.8333, 0.211], ["Si", 0.5, 1.0, 0.211], ["Si", 0.6667, 0.3333, 0.211], ["Si", 0.8333, 0.6667, 0.211], ["Si", 0.8333, 0.1667, 0.211], ["C", 0.1667, 0.6667, 0.2242], ["C", 0.3333, 0.0, 0.2242], ["C", 0.1667, 0.1667, 0.2242], ["C", 0.3333, 0.5, 0.2242], ["C", 0.5, 0.8333, 0.2242], ["C", 0.5, 0.3333, 0.2242], ["C", 0.6667, 0.6667, 0.2242], ["C", 0.8333, 0.0, 0.2242], ["C", 0.6667, 0.1667, 0.2242], ["C", 0.8333, 0.5, 0.2242], ["C", 0.0, 0.8333, 0.2242], ["C", 0.0, 0.3333, 0.2242], ["H", 0.1667, 0.6667, 0.2466], ["H", 0.3333, 0.0, 0.2466], ["H", 0.1667, 0.1667, 0.2466], ["H", 0.3333, 0.5, 0.2466], ["H", 0.5, 0.8333, 0.2466], ["H", 0.5, 0.3333, 0.2466], ["H", 0.6667, 0.6667, 0.2466], ["H", 0.8333, 0.0, 0.2466], ["H", 0.6667, 0.1667, 0.2466], ["H", 0.8333, 0.5, 0.2466], ["H", 0.0, 0.8333, 0.2466], ["H", 0.0, 0.3333, 0.2466], ["O", 0.6239, 0.9277, 0.7448], ["B", 0.0958, 0.2873, 0.7277], ["B", 0.8455, 0.614, 0.7046], ["O", 0.3318, 0.6553, 0.6078], ["B", 0.7469, 0.7384, 0.6206], ["B", 0.6604, 0.3549, 0.939], ["O", 0.1356, 0.6327, 0.7459], ["O", 0.2932, 0.1411, 0.7093], ["O", 0.5472, 0.9516, 0.874], ["B", 0.6892, 0.0905, 0.9533], ["B", 0.508, 0.8038, 0.7343], ["O", 0.4648, 0.1006, 0.7782], ["O", 0.4776, 0.5045, 0.9659], ["O", 0.6747, 0.8001, 0.6072], ["O", 0.6565, 0.8023, 0.8383], ["O", 0.4359, 0.1288, 0.8269], ["O", 0.4684, 0.9379, 0.6673], ["O", 0.5051, 0.485, 0.6074], ["O", 0.3456, 0.6342, 0.9647], ["B", 0.8873, 0.2048, 0.9255], ["B", 0.0402, 0.1549, 0.9533], ["O", 0.8332, 0.1884, 0.7686], ["B", 0.1324, 0.8456, 0.8013], ["B", 0.9652, 0.0396, 0.6359], ["O", 0.2056, 0.8857, 0.9638], ["O", 0.2485, 0.7196, 0.6477], ["O", 0.8452, 0.2218, 0.6098], ["O", 0.7901, 0.892, 0.8805], ["B", 0.9349, 0.0976, 0.8172], ["O", 0.764, 0.7764, 0.7965], ["B", 0.3194, 0.394, 0.9076], ["O", 0.3237, 0.9645, 0.8647], ["O", 0.7545, 0.3332, 0.7336], ["O", 0.4938, 0.3237, 0.7963], ["B", 0.2374, 0.3066, 0.861], ["O", 0.7246, 0.5318, 0.7211], ["B", 0.7631, 0.7649, 0.9517], ["O", 0.7323, 0.1184, 0.9259], ["O", 0.5522, 0.0179, 0.9649], ["O", 0.1303, 0.2882, 0.9662], ["B", 0.7344, 0.8683, 0.6569], ["O", 0.9845, 0.0007, 0.6097], ["O", 0.2432, 0.4972, 0.6469], ["Nb", 0.3735, 0.0871, 0.7418], ["B", 0.2692, 0.6215, 0.6338], ["O", 0.6936, 0.8261, 0.9662], ["O", 0.9758, 0.2365, 0.8091], ["B", 0.5155, 0.8631, 0.6829], ["O", 0.2554, 0.8841, 0.7407], ["O", 0.9099, 0.9596, 0.6992], ["O", 0.5166, 0.6954, 0.7976], ["O", 0.969, 0.0141, 0.8003], ["O", 0.8124, 0.1577, 0.9699], ["O", 0.9932, 0.805, 0.794], ["O", 0.3104, 0.2654, 0.9143], ["B", 0.4837, 0.6276, 0.772], ["B", 0.9517, 0.8899, 0.7181], ["O", 0.3592, 0.1784, 0.6071], ["O", 0.0999, 0.4152, 0.7289], ["B", 0.5038, 0.8494, 0.8958], ["O", 0.8171, 0.6875, 0.9655], ["O", 0.5323, 0.0942, 0.7226], ["O", 0.2843, 0.4088, 0.8802], ["B", 0.464, 0.1831, 0.8002], ["O", 0.8125, 0.6719, 0.6075], ["B", 0.6756, 0.4003, 0.7331], ["O", 0.1876, 0.8516, 0.6085], ["O", 0.7797, 0.7798, 0.9235], ["O", 0.9837, 0.4979, 0.9638], ["B", 0.2534, 0.3881, 0.6343], ["Nb", 0.5163, 0.3397, 0.6305], ["O", 0.1939, 0.9493, 0.6616], ["O", 0.0806, 0.1164, 0.6529], ["O", 0.1869, 0.3328, 0.6092], ["B", 0.1154, 0.0952, 0.7531], ["O", 0.544, 0.3025, 0.9218], ["B", 0.9513, 0.2836, 0.7845], ["O", 0.5767, 0.7941, 0.9091], ["B", 0.9388, 0.0997, 0.7008], ["B", 0.9101, 0.8671, 0.7978], ["O", 0.6444, 0.3158, 0.9668], ["B", 0.0882, 0.4901, 0.7514], ["B", 0.7163, 0.8243, 0.9039], ["O", 0.1942, 0.2135, 0.843], ["O", 0.2001, 0.7871, 0.7863], ["B", 0.7663, 0.9132, 0.8532], ["O", 0.8328, 0.0042, 0.6477], ["O", 0.8536, 0.3733, 0.6491], ["O", 0.6713, 0.4366, 0.6564], ["O", 0.7557, 0.7546, 0.6488], ["O", 0.928, 0.7564, 0.7118], ["O", 0.5388, 0.3317, 0.7472], ["O", 0.1933, 0.9293, 0.824], ["B", 0.1929, 0.7641, 0.7581], ["O", 0.8591, 0.0441, 0.8414], ["O", 0.8282, 0.128, 0.706], ["B", 0.9134, 0.4342, 0.9393], ["O", 0.0782, 0.2159, 0.7021], ["O", 0.9713, 0.1408, 0.9283], ["O", 0.8849, 0.5544, 0.6833], ["O", 0.4419, 0.6789, 0.7497], ["O", 0.4781, 0.9878, 0.6095], ["O", 0.9844, 0.4824, 0.6081], ["B", 0.3909, 0.5476, 0.9519], ["B", 0.3207, 0.0091, 0.8377], ["O", 0.7968, 0.4414, 0.9291], ["O", 0.3194, 0.1463, 0.9683], ["Nb", 0.3311, 0.9195, 0.6389], ["O", 0.2394, 0.1187, 0.7654], ["O", 0.4549, 0.8037, 0.7083], ["O", 0.9565, 0.3517, 0.9246], ["O", 0.0339, 0.4265, 0.7766], ["O", 0.435, 0.1722, 0.6565], ["O", 0.0096, 0.0276, 0.9667], ["O", 0.0202, 0.9595, 0.7424], ["O", 0.3497, 0.5052, 0.925], ["Nb", 0.2519, 0.1389, 0.6707], ["B", 0.3976, 0.2108, 0.9214], ["O", 0.6533, 0.3319, 0.6063], ["B", 0.2819, 0.0231, 0.9523], ["B", 0.8065, 0.4562, 0.6628], ["B", 0.5045, 0.3887, 0.7711], ["O", 0.4818, 0.5002, 0.7679], ["O", 0.3328, 0.3375, 0.6494], ["Nb", 0.7182, 0.1324, 0.736], ["B", 0.4028, 0.9197, 0.8782], ["B", 0.6464, 0.7607, 0.811], ["O", 0.6216, 0.8376, 0.6737], ["B", 0.8897, 0.3563, 0.6224], ["O", 0.3623, 0.8189, 0.9002], ["O", 0.0973, 0.2154, 0.7511], ["O", 0.3319, 0.0612, 0.9257]]}, "definitions": "The barrier for holes is the channel's valence edge less the insulator's, and that for electrons is the insulator's conduction edge less the channel's. By our own rule, the glass's valence edge passes over one filled level for every 20 anions, which in oxides usually puts it 0.2 to 0.7 eV under the highest, and with nitrogen can put it further. Its conduction edge passes over up to as many empty levels that are spread over fewer than ten atoms.", "run_times": ["r²SCAN and HSE06 on the channel's crystal (8 atoms): 8 s on 16 vCPUs (Intel Xeon).", "melt, quench and vibrations of the glass with PET-MAD, 6 runs (130 atoms): 2,353 to 3,696 s each on 4 vCPUs (AMD EPYC).", "r²SCAN relaxation of the glass in the DFT code, 6 runs (130 atoms): 389 to 1,082 s each on 16 vCPUs (AMD EPYC, Intel Xeon).", "levels of the glass in the DFT code, once with HSE06 and twice with dielectric-dependent PBE0, 6 runs (130 atoms): 243 to 851 s each on 16 vCPUs (AMD EPYC, Intel Xeon).", "melt and quench of the insulator on the channel with PET-MAD, 10 runs (300 atoms): 945 to 2,465 s each on 16 vCPUs (AMD EPYC).", "r²SCAN relaxation of the stack in the DFT code, 10 runs (396 atoms): 237 to 550 s each on 16 vCPUs (AMD EPYC, Intel Xeon)."]}